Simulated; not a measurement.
{"formula": "SrBi2PdO6", "space_group": "R3", "property": "effective masses", "method": {"name": "r²SCAN without spin–orbit coupling or phonons, as the bare bands' conductivity masses, averaged over each edge's carriers at 300 K", "program": "The DFT code and BoltzTraP2 26.3.1", "known_error": "We have no test on bands as narrow as its holes', whose masses depend strongly on the functional, and whose real carriers often hop as small polarons, while in our tests the electrons' masses of 12 semiconductors were 8% off HSE06's."}, "notes": ["A carrier's mass is the harmonic mean over directions.", "The distance to the next band is the least at one k-point, among the states within 0.1 eV of the edge.", "Spin–orbit coupling on its heavy atoms can change the masses markedly.", "Coordinates of k are in the reciprocal axes of the conventional cell.", "The remaining notes are on the crystal's structure and ground state.", "In our tests on compounds of Rh, Ir, Pd, Pt or Au with oxygen or a halogen, the gap in r²SCAN was typically 30 to 50% narrower than HSE06's, which may itself be too wide."], "caution": "Some of these results are doubtful; see the notes after them.", "values": {"electron_mass_mₑ": 1.4, "electron_masses_by_direction_mₑ": {"in the ab plane": 1.2, "along c": 1.8}, "electron_density_of_states_mass_mₑ": 2.8, "effective_density_of_conduction_states_at_300_K_per_cm3": 1.2e+20, "conduction_bottom_at": "zone-boundary point k = (0, 0.5, 1)", "distance_to_the_next_conduction_band_eV": 0.44, "hole_mass_mₑ": 4.8, "hole_masses_by_direction_mₑ": {"in the ab plane": 4.8, "along c": 5.0}, "hole_density_of_states_mass_mₑ": 6.7, "effective_density_of_valence_states_at_300_K_per_cm3": 4.4e+20, "valence_top_at": "zone-boundary point k = (0, 0, 1.5)", "distance_to_the_next_valence_band_eV": 0.27}, "structure": {"cell": {"a": 5.918, "c": 14.799}, "sites": [["Sr", "3a", 0, 0, 0], ["Bi", "3a", 0, 0, 0.2205], ["Bi", "3a", 0, 0, 0.7302], ["Pd", "3a", 0, 0, 0.5226], ["O", "9b", 0.015, 0.7527, 0.6083], ["O", "9b", 0.0598, 0.333, 0.1199]], "relaxed_in": "r²SCAN", "starting_structure": "a calculated one from the Alexandria database"}, "ground_state": {"method": "r²SCAN", "program": "dft", "energy_above_hull_meV_per_atom": 126, "magnetic_order": "none"}, "notes_on_the_results": {"notes": ["HSE06 puts the valence top near k = (0, 0.2, 1), so the holes' masses may differ from these."]}, "run_times": {"this_property": ["r²SCAN single point with band energies (10 atoms, 4×4×4 k-mesh, bands at 60 k-points): 24 s on 4 vCPUs (Intel Xeon).", "r²SCAN single point with band energies, 4 runs (10 atoms, 4×4×4 k-mesh): from 9 s (bands at 266 k-points) to 35 s (bands at 320 k-points) on 16 vCPUs (Intel Xeon), summing to 93 s.", "BoltzTraP2, band interpolation and Boltzmann transport (10 atoms, 4 bands, 578 irreducible k-points): 7 s on 4 vCPUs (AMD EPYC).", "Together these used 27 vCPU-minutes."]}}